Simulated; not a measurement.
{"formula": "HfCuZn2", "space_group": "F-43m", "property": "optical response and colour of a metal", "method": {"name": "r²SCAN", "program": "dft", "known_error": "In our tests on 21 metals, its reflectance near 633 nm missed the measured one by 4 percentage points in the median, but by 19 to 28 in copper, TiN and AuAl₂, and in an earlier test by 38 in VN."}, "notes": ["The spectrum is that of independent particles, without local fields or spin–orbit coupling. The free electrons' damping isn't calculated, but taken as 0.1 eV. The transitions between bands are smeared by 0.1 eV, and their lifetimes, which would smooth peaks and dips, are left out.", "A reflectance is a flat surface's at normal incidence, and the colour is that of its mirror reflection in daylight. They and ε are means over polarisations. The film is free-standing and has that mean ε, and the sunlight is AM1.5G. The sphere is far smaller than the wavelength, and a value for a range is a mean over photon energy. The dip is the lowest clear local minimum from 390 to 750 nm, and its place is only rough.", "r²SCAN puts the filled d bands of Cu too high, so any transitions from them begin too low, in a true metal by some tenths of an eV.", "The lowest plasmon is taken as the first energy at which ε₁ rises through zero with an ε₂ under 2, or under 5 if that zero is sharp. The strongest peak of energy loss can lie far higher. Over 8 eV ε₁ often grazes zero, so the plasmon can be many eV wide, and another zero could have counted. Its energy hasn't been tested against measurement."], "values": {"unscreened_plasma_energy_of_free_electrons_eV": 5.74, "lowest_plasmon_eV": 14.27, "interband_onset_eV": 0.47, "reflectance_percent": {"450 nm": 40, "550 nm": 48, "633 nm": 56, "650 nm": 56}, "permittivity_at_633_nm": {"ε1": -1.8, "ε2": 21}, "dip_in_reflectance": {"wavelength_nm": 450, "reflectance_percent": 40}, "interband_ε2": {"0.5 eV": 1.3, "0.75 eV": 5.4, "1 eV": 8.9, "1.25 eV": 13, "1.5 eV": 19, "2 eV": 19, "3 eV": 13, "5 eV": 11}, "plasmonic_quality_−ε1/ε2_at_633_nm": 0.09, "colour_CIELAB": {"L*": 75, "a*": 3, "b*": 9, "C*": 9}, "sunlight_absorbed_by_an_opaque_piece_percent": 46, "daylight_through_a_10_nm_film_percent": 29, "absorption_of_a_small_sphere_in_water_um2_per_um3": {"400 to 700 nm": 16, "700 to 1350 nm": 7.0}, "mean_interband_ε2_from_800_to_2500_nm": 9.8}, "structure": {"cell": {"a": 6.201}, "sites": [["Hf", "4a", 0, 0, 0], ["Cu", "4c", 0.25, 0.25, 0.25], ["Zn", "4b", 0.5, 0.5, 0.5], ["Zn", "4d", 0.75, 0.75, 0.75]], "relaxed_in": "r²SCAN", "starting_structure": "a calculated one from the Open Quantum Materials Database"}, "ground_state": {"method": "r²SCAN", "program": "dft", "energy_above_hull_meV_per_atom": 69, "magnetic_order": "none"}, "notes_on_the_results": {"notes": ["The mean ε₁ first rises through zero at 1.13 eV, but with an ε₂ of 13 that is too damped to count as a plasmon. The lowest zero that is sharp, or has little loss, is the plasmon at 14.27 eV.", "Up to 8 eV, the mean ε₂ of the transitions between bands has local peaks of 23 at 1.8 eV and 15 at 4.0 eV. It first reaches 1 at 0.47 eV. A clear window, in which it stays under 1 just above the plasmon, is looked for only where the plasmon lies under 5 eV.", "Between 0.5 and 5 eV, a small sphere of it in water absorbs with its most prominent peak at 1.07 eV, where its cross-section for each volume is 9.1 μm² per μm³ and ε is −2.7 + 13i. By 5 eV that cross-section has risen further, to 47. The sphere's plasmon needs ε₁ near −3.5 and a small ε₂."]}, "run_times": {"this_property": ["r²SCAN single point with independent-particle optics (4 atoms, 1,024 k-points, 59 bands, k·p interpolation between the k-points): 31 s on 4 vCPUs (Intel Xeon)."]}}